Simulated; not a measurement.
{"property": "capture of carriers at a defect's level", "host": "wurtzite AlN", "formula": "AlN", "space_group": "P6_3mc", "defect": "B on a site of Al next to a vacancy of N", "symbol": "B_Al–v_N", "level": "(+1/0)", "series": ["Capture at the levels of B_Al–v_N in wurtzite AlN", "Capture at the (+1/0) level of B_Al in wurtzite AlN, alone and with a neighbouring defect", "Capture at the (+1/0) level of v_N in wurtzite AlN, alone and with a neighbouring defect"], "method": "Every value is calculated by DFT, and not measured, in our plane-wave PAW DFT code. Each is under its method's name: the screened hybrid HSE06; DD-r²SCAN, which is r²SCAN with a share of 1/ε∞ = 0.236 of unscreened exact exchange; the middle-range hybrid HISS; or plain r²SCAN, whose gap is too narrow. The cell has 160 sites, on r²SCAN's lattice, with one mean-value k-point and smooth cutoffs centred on 480 eV (HSE06 and HISS) and 510 eV (DD-r²SCAN and r²SCAN). Each charge's start came from a search of many sites, shapes and spins in r²SCAN and HSE06, on an earlier build. HSE06 relaxed those starts. To find two states that a downhill path joins, one charge's structure is then given the other charge and relaxed. Each method relaxed both states at those spins, and followed each along the line through the minima, with closed shells kept unpolarised. Lower electronic states were searched for at both minima's structures, and not at the other points. The points take a looser SCF tolerance than the default, which moved a test's energy by under 0.2 meV. Where the carrier leaves its orbital on the defect, the difference of the two curves is extended as a straight line. Levels have Kumagai and Oba's correction (Phys. Rev. B 89, 195205), and count from that method's own band edges. The ions beyond the cell are added, as a second vibration that a point charge displaces, to the relaxation energies, Huang–Rhys factors, light, barriers and cross-sections. Cross-sections follow Alkauskas, Yan and Van de Walle (Phys. Rev. B 90, 075202), on each method's anharmonic curves. All take HSE06's electron–phonon coupling with the bands within 26 meV of the edge, uncorrected for the cell's charge, and a point charge's Sommerfeld factor at HSE06's harmonic mean mass. That analysis is by our own code. There is no spin–orbit coupling, dispersion term, vibrational entropy or narrowing of the gap by vibrations.", "lab_check": {"result": "This kind missed most of the marks that were set before it was compared with measurements. Only its levels passed. The figures are HSE06's, mostly for Si, Ge and GaN, and no gate oxide or silicon nitride was checked.", "levels": "Passed in HSE06 and DD-r²SCAN, and missed in the other two. 55 of 57 were found, and missed by 0.13 eV on average (10% of the gap), and by up to 0.67. DD-r²SCAN's missed by 0.13, HISS's by 0.18 and r²SCAN's by 0.28. Differences within a host missed by 0.14 eV, which is 90% of their mean size, though those over 0.2 eV had the right sign in 93% of pairs. The only three in oxides (Ga₂O₃ and ZnO) were all about 0.4 eV too shallow (34 to 71% of their depth). HSE06's gaps of GaN and AlN are 8% too narrow, and the other hybrids' 5 to 16% too wide. Oxides' gaps may be further off.", "relaxation_energies": "Missed. 20 were too large by 0.17 eV on average (53% of the measured mean), as an offset and not a factor, and the other hybrids' were larger still. In GaN about 0.07 eV of that comes from how the measured ones are defined. Changes within a host were good to 28%, and those over 0.1 eV had the right sign in 96% of pairs. Ten phonon energies were 37% too low, largely as they leave out the ions beyond the cell.", "light": "Missed. All 16 energies were too low, by 0.45 eV on average (17%; DD-r²SCAN's missed by 12% and HISS's by 11%) and by up to 1.3 in ZnO, though changes over 0.2 eV within a host all had the right sign. Ten widths in GaN were within 11% on average, but their order was unreliable.", "cross_sections": "Missed badly. 30 of 44 got a value. The 16 that release under three times their relaxation energy were off by a median factor of 10, and by up to 10⁵. The other 14 were off by a median factor of about 6,000, and by up to 10¹⁰ or more, nearly all too low, as were all 7 at attractive centres.", "barriers": "Missed. The cross-sections' own had a value for only 11, which missed by 0.02 eV on average, or as much as their size. Of the 16 classical barriers on the curves, 8 were under 0.1 eV, and the rest were 0.12 to 2.3 eV. So a high barrier or a small cross-section here doesn't show that the real capture is slow."}, "known_error": "A random sample, of 69 levels of 25 defects, was repeated in HSE06 in a cell about twice as large, at one k-point. In gaps over 2 eV the levels moved by 0.3% of the gap on average, the relaxation energies by 1.5% of their mean and the barriers by 5% of theirs. In narrower gaps those were 1.3%, 7% and 27%, the last mostly in a few cases. Cross-sections typically moved under twofold, but at worst by over 10⁵ (in Ge). By the later, fuller set of those repeats, about one in nine distances between the minima, and one in seven Huang–Rhys factors, moved by 10% or more. Searching 26 crossings in all coordinates changed their barriers by about 20% of their mean, and lowered 5 by over 0.1 eV. In a small cell, VASP's HSE06 repeated 172 sums of the two relaxation energies to 0.3% of their mean in the wider gaps, and to 0.5% in the narrower. In one more it ended in another electronic state, and was 55% higher. A barrier that rests on an extended curve is rough. Searching 61 defects again, with three times the random moves, found a lower state at 7 of their 183 stable charges (4%).", "definitions": "Q is the mass-weighted distance along the straight line from the higher charge's minimum (x = 0) to the lower's (x = 1). A charge's relaxation energy is its energy at the other's structure above its own minimum. Its phonon energy is from the cell's curvature along Q about that minimum, and its Huang–Rhys factor counts the phonons in its relaxation. A barrier on the curves is the least classical energy at which the two states meet, with the carrier at its band's edge. Tunnelling or a crossing off the line can make a real activation energy far lower, and a repulsive centre's field adds to it. Marcus's is (released − λ)²/4λ, for the mean relaxation energy λ, where the two are within twofold. A capture is inverted if it releases more than the final charge's relaxation energy. Light's energies are vertical ones, between the level and that band's edge. They're given where they lie in the gap and both charges keep the carrier on the defect, and don't show that it glows. A width is at half height, for a Gaussian. It takes one vibration along the line for all those in the cell, and so is narrower than they would give wherever soft and stiff ones both take part. A cross-section is for direct capture by many phonons alone, into one final structure, and is the coefficient over √(3kT/m), with the density-of-states mass. It leaves out capture through excited or hydrogen-like states, other vibrations, Auger capture and light, so a real one can be far larger. The carrier is taken to be in its band, though many oxides trap holes by themselves. A host's atom between the sites, with an empty site beside it, has sometimes just swung aside by about 1 Å, with its bonds whole. A small v is a vacancy.", "band_gap_eV": {"HSE06": 5.59, "DD-r²SCAN": 6.65, "HISS": 6.62, "r²SCAN": 4.91}, "level_above_valence_band_eV": {"HSE06": 4.64, "DD-r²SCAN": 5.12, "HISS": 5.22, "r²SCAN": 3.97}, "distance_between_the_minima_u½Å": {"HSE06": 1.06, "DD-r²SCAN": 1.1, "HISS": 1.09, "r²SCAN": 1.08}, "longest_move_of_an_atom_Å": {"HSE06": 0.21, "DD-r²SCAN": 0.22, "HISS": 0.21, "r²SCAN": 0.22}, "part_of_each_relaxation_energy_from_ions_beyond_the_cell_eV": 0.2, "states": [{"charge": 1, "net_spin_μB": 0, "structure_in_HSE06": "One B lies 0.51 Å from a 4-fold site of Al, with 3 N at 1.53 Å. A 4-fold site of N is empty, 2.40 Å from the B.", "relaxation_energy_eV": {"HSE06": 0.98, "DD-r²SCAN": 1.08, "HISS": 1.1, "r²SCAN": 0.99}, "phonon_energy_meV": {"HSE06": 77, "DD-r²SCAN": 81, "HISS": 81, "r²SCAN": 78}, "Huang_Rhys_factor": {"HSE06": 12.0, "DD-r²SCAN": 13.0, "HISS": 13.0, "r²SCAN": 12.0}}, {"charge": 0, "net_spin_μB": 1, "structure_in_HSE06": "One B lies 0.31 Å from a 4-fold site of Al, with 3 N at 1.60 to 1.62 Å. A 4-fold site of N is empty, 2.20 Å from the B.", "relaxation_energy_eV": {"HSE06": 0.74, "DD-r²SCAN": 0.87, "HISS": 0.86, "r²SCAN": 0.77}, "phonon_energy_meV": {"HSE06": 70, "DD-r²SCAN": 74, "HISS": 75, "r²SCAN": 71}, "Huang_Rhys_factor": {"HSE06": 9.5, "DD-r²SCAN": 11.0, "HISS": 11.0, "r²SCAN": 9.9}}], "electron_capture": {"reaction": "B_Al–v_N(+1) + e⁻ → B_Al–v_N(0)", "centre": "attractive", "energy_released_eV": {"HSE06": 0.96, "DD-r²SCAN": 1.53, "HISS": 1.39, "r²SCAN": 0.94}, "barrier_on_the_curves_eV": {"HSE06": 0.03, "r²SCAN": 0.02}, "Marcus's_barrier_eV": {"HSE06": 0.0, "DD-r²SCAN": 0.08, "HISS": 0.04, "r²SCAN": 0.0}, "emitted_light_eV": {"HSE06": 0.22, "DD-r²SCAN": 0.66, "HISS": 0.54, "r²SCAN": 0.17}, "its_width_at_0_K_eV": {"DD-r²SCAN": 0.52}, "absorbed_light_that_frees_the_carrier_eV": {"HSE06": 1.94, "DD-r²SCAN": 2.61, "HISS": 2.49, "r²SCAN": 1.93}, "doubts_on_the_cross_section": "An attractive centre often captures much faster through its hydrogen-like states.", "direct_multiphonon_cross_section_at_300_K_cm²": {"HSE06": 2.7e-16, "DD-r²SCAN": 1.2e-17, "HISS": 3.7e-17, "r²SCAN": 3.5e-16}, "its_range_among_the_hybrids_in_decades": 1.4, "in_HSE06": {"coupling_eV_per_u½Å": 0.005, "coupling_taken_at": "B_Al–v_N(0)", "Sommerfeld_factor_at_300_K": 11.0, "coefficient_at_300_K_cm³_per_s": 5.8e-09, "cross_section_cm²": {"150 K": 5.4e-16, "450 K": 1.9e-16}, "its_activation_energy_near_300_K_eV": -0.02}}, "hole_capture": {"reaction": "B_Al–v_N(0) + h⁺ → B_Al–v_N(+1)", "centre": "neutral", "energy_released_eV": {"HSE06": 4.64, "DD-r²SCAN": 5.12, "HISS": 5.22, "r²SCAN": 3.97}, "barrier_on_the_curves_eV": {"HSE06": "over 2.5", "DD-r²SCAN": "over 2.5", "HISS": "over 2.5", "r²SCAN": "over 2.5"}, "Marcus's_barrier_eV": {"HSE06": "over 2.5", "DD-r²SCAN": "over 2.5", "HISS": "over 2.5", "r²SCAN": "over 2.5"}, "emitted_light_eV": {"HSE06": 3.66, "DD-r²SCAN": 4.03, "HISS": 4.13, "r²SCAN": 2.98}, "its_width_at_0_K_eV": {"HSE06": 0.68, "DD-r²SCAN": 0.7, "HISS": 0.72, "r²SCAN": 0.67}, "absorbed_light_that_frees_the_carrier_eV": {"HSE06": 5.38, "DD-r²SCAN": 5.99, "HISS": 6.08, "r²SCAN": 4.74}, "doubts_on_the_cross_section": "In HSE06 the capture releases over three times its relaxation energy, where one vibration gives far too little, and other routes usually take over. The coupling along the line is very weak, as it is where symmetry forbids it, so other vibrations, or a band just past the edge, may carry the capture.", "direct_multiphonon_cross_section_at_300_K_cm²": {"HSE06": "under 1e-24", "DD-r²SCAN": "under 1e-24", "HISS": "under 1e-24", "r²SCAN": "under 1e-24"}, "in_HSE06": {"coupling_eV_per_u½Å": 0.0022, "coupling_taken_at": "B_Al–v_N(+1)", "Sommerfeld_factor_at_300_K": 1.0}}, "agreement_between_methods": {"the_level_lies": {"in the gap's upper half": "HSE06, DD-r²SCAN, HISS and r²SCAN"}, "the_lower_barrier_on_the_curves_is": {"the electron's": "HSE06, DD-r²SCAN, HISS and r²SCAN"}, "the_electron's_capture_is": {"inverted": "HSE06, DD-r²SCAN, HISS and r²SCAN"}, "the_hole's_capture_is": {"inverted": "HSE06, DD-r²SCAN, HISS and r²SCAN"}, "range_of_λ_among_the_hybrids_as_percent_of_its_mean": 12}, "atoms_in_HSE06": {"orbital_that_takes_the_carrier": "By Löwdin's projections at x = 0.5 and one k-point, which can make like atoms differ, it has 47% on B1 (mostly p), and 3% on the half of the atoms that is furthest from the defect.", "bonds_and_near_distances_that_change_most_Å_from_+1_to_0": ["Al1–B1 3.549 → 3.321", "Al2–B1 3.552 → 3.337", "Al3–B1 3.542 → 3.357", "N2–B1 1.527 → 1.622", "N3–B1 1.528 → 1.621", "N1–B1 1.526 → 1.602", "Al4–N3 1.962 → 1.911", "N3–Al6 1.977 → 1.928", "Al5–N1 1.948 → 1.900"], "shortest_distances_between_a_vacancy's_neighbours_Å": ["Al–Al 2.99 → 2.91 (3.07 in the perfect crystal)", "Al–Al 3.00 → 2.91 (3.07 in the perfect crystal)", "Al–Al 3.01 → 2.92 (3.11 in the perfect crystal)", "Al–B 3.55 → 3.32 (3.11 in the perfect crystal)", "Al–B 3.55 → 3.34 (3.11 in the perfect crystal)", "Al–B 3.54 → 3.36 (3.07 in the perfect crystal)"], "columns": "atom | place at x = 0, in Å from the defect's middle | move to x = 1, in Å | moments at x = 0 and 1, in μB", "nearest_atoms": ["B1 | 0.98 0.57 0.39 | -0.18 -0.10 -0.04 | 0.00 0.38", "N1 | 0.65 0.37 1.86 | 0.01 0.00 0.08 | 0.00 0.06", "N2 | 1.96 -0.40 -0.28 | 0.03 -0.03 -0.01 | 0.00 0.05", "N3 | 0.64 1.90 -0.28 | -0.01 0.05 -0.01 | 0.00 0.05", "Al1 | -2.54 0.27 0.15 | 0.04 -0.03 -0.02 | 0.00 0.06", "Al2 | -1.04 -2.34 0.16 | -0.01 0.05 -0.02 | 0.00 0.06", "Al3 | -1.03 -0.59 -2.28 | -0.01 -0.01 0.05 | 0.00 0.05", "Al4 | 2.17 3.02 0.22 | -0.02 -0.02 0.00 | 0.00 0.02", "Al5 | 2.16 -0.56 2.67 | -0.01 0.02 0.00 | 0.00 0.02", "Al6 | -0.96 2.94 0.22 | 0.02 -0.01 -0.01 | 0.00 0.01"]}, "curves_in_HSE06": {"columns": "x | Q in u½Å | the cell's energy in eV above its own minimum, of B_Al–v_N(+1) | of B_Al–v_N(0). Brackets mark a point that the curve leaves out, as one charge's electrons are changing their state there or before it, and a dash one that wasn't obtained.", "points": ["-1.80 | -1.92 | 2.587 | –", "-1.31 | -1.40 | 1.393 | (2.158)", "-0.86 | -0.91 | 0.599 | (1.432)", "-0.42 | -0.44 | 0.142 | 0.910", "0.00 | 0.00 | 0.000 | 0.540", "0.25 | 0.27 | 0.050 | 0.331", "0.50 | 0.53 | 0.200 | 0.156", "0.75 | 0.80 | 0.445 | 0.041", "1.00 | 1.06 | 0.780 | 0.000", "1.47 | 1.56 | 1.626 | 0.151", "1.93 | 2.05 | 2.707 | 0.601", "2.42 | 2.57 | 4.084 | 1.389", "2.95 | 3.14 | 5.821 | 2.578"]}, "host_crystal": {"primitive_cell_Å": ["3.1071 0.0000 0.0000", "-1.5536 2.6908 0.0000", "0.0000 0.0000 4.9789"], "supercell_matrix": [[-4, 0, 0], [1, -2, 2], [2, 5, 0]], "nearest_image_Å": 12.4, "means_over_directions_in_r²SCAN": {"optical_permittivity": 4.24, "static_permittivity": 8.23, "mean_longitudinal_optical_phonon_meV": 113}, "masses_of_one_band_and_valley_in_HSE06": {"electron": {"density_of_states": 0.3, "harmonic_mean": 0.3}, "hole": {"density_of_states": 1.6, "harmonic_mean": 0.64}}}, "run_times": ["HSE06 relaxation and search for lower electronic states in our DFT code, 3 runs (159 atoms): 19 to 25 s each on one H100.", "HSE06 in our DFT code: both charges' relaxations, the points of both curves, and the searches for lower electronic states (159 atoms): 104 s on one H100.", "HSE06 relaxation of the perfect supercell, and band edges in the primitive cell, in our DFT code (160 atoms): 16 s on one H200.", "HSE06 electron–phonon couplings with the band edges in our DFT code (159 atoms): 82 s on one H100.", "DD-r²SCAN in our DFT code: both charges' relaxations, the points of both curves, and the searches for lower electronic states (159 atoms): 131 s on one H100.", "DD-r²SCAN relaxation of the perfect supercell, and band edges in the primitive cell, in our DFT code (160 atoms): 17 s on one H200.", "HISS in our DFT code: both charges' relaxations, the points of both curves, and the searches for lower electronic states (159 atoms): 146 s on one H100.", "HISS relaxation of the perfect supercell, and band edges in the primitive cell, in our DFT code (160 atoms): 34 s on one H200.", "r²SCAN in our DFT code: both charges' relaxations, the points of both curves, and the searches for lower electronic states (159 atoms): 426 s on 32 vCPUs (AMD EPYC 9755).", "r²SCAN relaxation of the perfect supercell, and band edges in the primitive cell, in our DFT code (160 atoms): 12 s on one H200."]}